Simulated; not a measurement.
{"formula": "Y6CoBr10", "space_group": "P-1", "property": "electronic permittivity and Born charges", "method": {"name": "HSE06 perturbation theory, with the ions held, on the structure from r²SCAN+rVV10, in its magnetic order", "program": "dft", "known_error": "In our tests of HSE06 on 15 magnetic insulators, beside four in which it gave no value or didn't finish, the electronic permittivity was typically 6% from the measured one, and no crystal's mean error was much over 10%, except in two compounds of Eu, whose values were 20 and 51% too high."}, "notes": ["The indices and the reflectance, at normal incidence, hold well below the gap and above the vibrations, and the polarisability is by Clausius and Mossotti's relation. A single permittivity is a mean over directions, and the single index and the reflectance follow from the mean electronic permittivity. The principal indices are listed lowest first, and the birefringence is their spread.", "Tensors have x along a and y in the plane of a and b, and a Born tensor is that of the atom at its site's listed position, with a row for each direction of the field. An element's sites are numbered in the structure's order.", "The structure's stability wasn't tested in HSE06.", "The remaining notes are on the crystal's structure and ground state.", "Without a U, the gap in r²SCAN+rVV10 of a compound with moments on an open d shell can be several times too narrow.", "r²SCAN+rVV10 can choose the wrong magnetic order, or give one to a crystal that really has none."], "caution": "Some of these results are doubtful; see the notes after them.", "values": {"electronic_permittivity": 5.13, "refractive_index": 2.27, "principal_refractive_indices": [2.167, 2.269, 2.358], "birefringence": 0.191, "reflectance_below_the_gap": 0.15, "electronic_polarisability_Å3_per_formula_unit": 70.9, "electronic_permittivity_tensor": [[5.51, -0.16, -0.03], [-0.16, 4.98, -0.23], [-0.03, -0.23, 4.91]], "born_charges_e": [{"site": "Y1", "mean": 2.54, "tensor": [[2.71, -0.14, -0.02], [-0.13, 3.22, 0.19], [0.03, 0.13, 1.68]]}, {"site": "Y2", "mean": 2.87, "tensor": [[2.8, -0.29, -0.15], [-0.28, 2.5, -0.53], [-0.07, -0.52, 3.3]]}, {"site": "Y3", "mean": 2.53, "tensor": [[3.15, -0.01, -0.06], [0.1, 2.01, 0], [-0.1, -0.09, 2.44]]}, {"site": "Co", "mean": -3.38, "tensor": [[-3.83, 0.05, 0.13], [0.02, -3.05, 0.31], [0, 0.31, -3.26]]}, {"site": "Br1", "mean": -1.38, "tensor": [[-0.84, 0.51, 0.27], [0.62, -2.53, -0.01], [0.23, 0, -0.76]]}, {"site": "Br2", "mean": -1.17, "tensor": [[-1.69, 0.17, 0.17], [0.07, -0.86, -0.04], [0.13, 0.02, -0.96]]}, {"site": "Br3", "mean": -1.4, "tensor": [[-0.93, -0.2, 0.1], [-0.27, -0.77, 0.69], [0.15, 0.79, -2.48]]}, {"site": "Br4", "mean": -1.06, "tensor": [[-0.98, -0.08, -0.21], [-0.03, -1.36, -0.46], [-0.22, -0.47, -0.84]]}, {"site": "Br5", "mean": -1.25, "tensor": [[-2.3, 0, -0.16], [-0.08, -0.69, -0.01], [-0.15, -0.02, -0.76]]}]}, "structure": {"cell": {"a": 7.206, "b": 8.881, "c": 9.031, "alpha": 108.52, "beta": 97.37, "gamma": 105.78}, "sites": [["Y", "2i", 0.0282, 0.7109, 0.9122], ["Y", "2i", 0.1219, 0.0438, 0.7499], ["Y", "2i", 0.3666, 0.1388, 0.1801], ["Co", "1a", 0, 0, 0], ["Br", "2i", 0.0884, 0.3734, 0.8205], ["Br", "2i", 0.2037, 0.7312, 0.6424], ["Br", "2i", 0.2662, 0.0898, 0.4658], ["Br", "2i", 0.362, 0.4671, 0.278], ["Br", "2i", 0.4496, 0.8148, 0.0886]], "relaxed_in": "r²SCAN+rVV10", "starting_structure": "a calculated one from the Materials Project"}, "ground_state": {"method": "r²SCAN+rVV10", "program": "dft", "energy_above_hull_meV_per_atom": 0, "magnetic_order": "antiferromagnetic", "kind_of_order_is_decided_in_this_method": false}, "notes_on_the_results": {"notes": ["Where the gap without exact exchange is narrow or closed, as it is here, HSE06's electronic permittivity can be far off.", "The remaining notes are on the crystal's structure and ground state.", "The magnetic order is undecided, since the lowest states are too close to rank with confidence. The spins lie 7.2 Å or more apart and hardly couple, so they would be paramagnetic at all but the lowest temperatures.", "The gap depends on the order: in r²SCAN+rVV10 and on the same k-points, another state, with a net moment of 1.0 μB per formula unit, has a gap that is 0.10 eV narrower."]}, "run_times": {"this_property": ["HSE06 single point (34 atoms, 12 k-points, spin-polarised): 1.8 min on 16 vCPUs (AMD EPYC).", "HSE06 DFPT permittivity and Born charges with their ground state (34 atoms, 12 k-points, further k-points of its own for the field's response, spin-polarised): 72 min on 32 vCPUs (Intel Xeon).", "Together these used 39 vCPU-hours."]}}